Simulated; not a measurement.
{"formula": "TiSnSe3", "space_group": "P2_1/m", "property": "one free layer's structure and bands, and the energy to peel it off the crystal", "method": {"name": "r²SCAN+rVV10", "program": "dft", "known_error": "Layers with moments or a Hubbard U are all but untested against measurement, and in our tests of r²SCAN+rVV10 on others its exfoliation energies lay within the wide scatter of measurements for three crystals and 35% under the one measurement for a fourth, and of gapless layers only graphene has been compared, whose work function it put 0.3 eV too low."}, "notes": ["The layer's values leave out spin–orbit coupling.", "r²SCAN can give a metal moments that the real one lacks, so the layer's may be false, and so may the bands that it has with them.", "The shortest contact between the crystal's layers is Se–Se.", "The layer was relaxed with about 14 Å of vacuum between its images, keeping its symmetry, and wasn't tested for distortions or unstable vibrations. Its cell is converged to about 0.3% by its stress, with any steps made between relaxations in fixed cells.", "The space group and the ground state are the bulk crystal's, as are the sizes of the errors in the later notes, though their warnings about the method hold for the layer too."], "caution": "Some of these results are doubtful; see the notes after them.", "structure": {"free_layer": {"layer_group_in_its_standard_setting": "p2_1/m11", "cell": {"a": 3.721, "b": 7.091, "gamma": 90.0}, "columns": ["element", "x", "y", "height_Å", "moment_within_its_sphere_μB"], "atoms": [["Ti", 0.25, 0.9371, -1.647, 0.11], ["Ti", 0.75, 0.0629, 1.647, 0.1], ["Sn", 0.75, 0.4501, -1.857, 0.0], ["Sn", 0.25, 0.5499, 1.857, 0.0], ["Se", 0.25, 0.6502, -3.189, -0.01], ["Se", 0.75, 0.0913, -3.002, -0.01], ["Se", 0.75, 0.7852, -0.109, -0.01], ["Se", 0.25, 0.2148, 0.109, -0.01], ["Se", 0.25, 0.9087, 3.002, -0.01], ["Se", 0.75, 0.3498, 3.189, -0.01]], "relaxed_in": "r²SCAN+rVV10"}, "bulk_crystal": {"cell": {"a": 7.116, "b": 3.721, "c": 9.228, "beta": 91.84}, "sites": [["Ti", "2e", 0.0683, 0.25, 0.1747], ["Sn", "2e", 0.4419, 0.25, 0.7952], ["Se", "2e", 0.0755, 0.25, 0.6765], ["Se", "2e", 0.3603, 0.25, 0.3457], ["Se", "2e", 0.7824, 0.25, 0.9893]], "relaxed_in": "r²SCAN+rVV10", "starting_structure": "a calculated one from the Alexandria database"}}, "values": {"exfoliation_energy_meV_per_Å2": 18.9, "exfoliation_energy_meV_per_atom": 50, "exfoliation_energy_from_a_better_stacking_meV_per_Å2": 19.9, "layer_band_gap_eV": 0.0, "layer_states_at_fermi_level_per_eV_per_atom": 0.17, "layer_band_overlap_eV": 0.42, "layer_work_function_eV": 5.2, "layer_magnetic_order": "ferromagnetic", "layer_net_moment_μB_per_formula_unit": 0.11, "layer_thickness_between_outermost_nuclei_Å": 6.38, "layer_strain_when_freed_percent": {"least": -0.4, "greatest": 0.0}, "layer_spacing_in_the_crystal_Å": 9.22, "shortest_contact_between_layers_Å": 3.72}, "ground_state": {"method": "r²SCAN+rVV10", "program": "dft", "energy_above_hull_meV_per_atom": 81, "magnetic_order": "none", "kind_of_order_is_decided_in_this_method": false}, "notes_on_the_results": {"notes": ["By an estimate from runs of rigid layers, the crystal would gain 1.0 meV/Å² by sliding its layers to another stacking.", "The layer's bands overlap only slightly, and the method makes gaps too narrow, so the real layer may have one.", "Unlike the crystal, the free layer has moments, from a start with parallel spins, which alone was tried.", "The remaining notes are on the crystal's structure and ground state.", "Another structure of this formula, one from Alexandria in space group Pnma, lies 66 meV per atom below the crystal."]}, "run_times": {"this_property": ["r²SCAN+rVV10 single point, 13 runs (10 atoms): from 17 s (120 k-points, cell with vacuum) to 66 s (960 k-points) on 16 vCPUs, summing to 7.8 min.", "r²SCAN+rVV10 relaxation in a fixed cell, 4 runs (10 atoms, 120 k-points, spin-polarised, cell with vacuum): from 39 s (4 steps) to 59 s (6 steps) on 16 vCPUs (Intel Xeon), summing to 3.2 min.", "r²SCAN+rVV10 single point with band energies, 2 runs (10 atoms, 120 k-points, spin-polarised, cell with vacuum): 33 s (bands at 20 k-points) and 51 s (bands at 129 k-points) on 16 vCPUs (Intel Xeon).", "Together these used 3.3 vCPU-hours."]}}